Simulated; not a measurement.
{"formula": "Cu(IO3)(OH)", "space_group": "Pnma", "property": "refractive index and optical absorption", "method": {"name": "r²SCAN+rVV10 by independent particles, moved to HSE06's gap, without excitons, local fields, phonons or spin–orbit coupling", "program": "dft", "known_error": "We have no test on magnets, and in our tests on 54 other crystals with direct gaps over 1.2 eV, it missed the refractive index measured below the gap by 3% on average."}, "notes": ["The onsets share the error of HSE06's gap. In our tests on nine magnetic oxides of copper, HSE06's gap was always wider than the measured one, by 1.4 eV on average.", "Coordinates of k are in the reciprocal axes of the conventional cell.", "The remaining notes are on the crystal's structure and ground state.", "Without a U, the gap in r²SCAN+rVV10 of a compound with moments on an open d shell can be several times too narrow.", "r²SCAN+rVV10 can choose the wrong magnetic order, or give one to a crystal that really has none."], "caution": "Some of these results are doubtful; see the notes after them.", "structure": {"cell": {"a": 10.945, "b": 6.753, "c": 4.479}, "sites": [["Cu", "4a", 0, 0, 0], ["H", "4c", -0.0051, 0.25, 0.4107], ["I", "4c", 0.2397, 0.25, 0.0245], ["O", "4c", 0.0254, 0.25, 0.2042], ["O", "4c", 0.3797, 0.25, 0.8098], ["O", "8d", 0.1592, 0.051, 0.8149]], "relaxed_in": "r²SCAN+rVV10", "starting_structure": "a measured one from the Crystallography Open Database"}, "values": {"refractive_index_at_long_wavelengths": 1.99, "electronic_permittivity": 3.96, "refractive_index_at_589_nm": 2.04, "refractive_index_at_589_nm_by_polarisation": {"along a": 2.14, "along b": 2.12, "along c": 1.85}, "birefringence_at_long_wavelengths": 0.27, "birefringence_at_589_nm": 0.297, "abbe_number": 27, "onset_of_direct_absorption_at_1_per_μm_eV": 4.11, "onset_above_band_gap_eV": 0.0, "onset_of_direct_absorption_at_10_per_μm_eV": 4.15, "direct_absorption_at_589_nm_per_μm": 0, "efficiency_of_an_ideal_solar_cell_0.5_μm_thick_by_direct_absorption_percent": 0.0}, "measured": ["Measured: refractive index 2.07 (salesite, at 589 nm, single value)."], "ground_state": {"method": "r²SCAN+rVV10", "program": "dft", "energy_above_hull_meV_per_atom": 0, "magnetic_order": "antiferromagnetic"}, "notes_on_the_results": {"notes": ["Every transition is moved up by 2.27 eV, which makes the least direct gap 4.11 eV, as in HSE06. That is also its band gap.", "The transition across r²SCAN+rVV10's least direct gap, at a point near k = (0, 0.25, 0.1), is weak: its Kane energy 2|p|²/m is 0.05 eV, as a mean over polarisations (0.00 along a, 0.13 along b and 0.00 along c). The first transition at that point whose mean Kane energy is 1 eV or more lies 2.57 eV higher. But absorption is strong just above that gap, so the transition across the least direct gap doesn't describe the edge.", "The polarisations' onsets lie close together: their spread, from where one reaches 1 per μm to where all do, is 0.06 eV.", "Up to 11 eV, the mean ε₂, smoothed, has peaks of 2.0 at 4.2 eV, 4.8 at 6.7 eV and 5.2 at 7.7 eV.", "The shift exceeds the gap that it corrects, so the strength of the absorption near the edge is uncertain. Where that absorption is strong, the index is uncertain too, even at long wavelengths. In a magnet one shift for all transitions is crude, and those within an ion's own shell, which colour many such crystals, are missing. Local fields would lower the index and the absorption most for light polarised perpendicular to its chains. If p, d or f levels of I form a band edge, spin–orbit coupling mixes them, which can brighten a weak or forbidden transition, though not one that parity forbids.", "The remaining notes are on the crystal's structure and ground state.", "Its cell's c ends 6% shorter than in the measured structure from which it began. The calculation leaves out thermal and zero-point expansion."]}, "run_times": {"this_property": ["HSE06 single point with band energies (28 atoms, 30 k-points, bands at 9 k-points, spin-polarised): 1.8 min on 16 vCPUs (AMD EPYC).", "r²SCAN+rVV10 single point with independent-particle optics, 2 runs (28 atoms, 126 k-points, spin-polarised): 87 s (1 k-point for the optics, 39 empty bands) and 17 min (76 empty bands) on 16 vCPUs (AMD EPYC).", "Together these used 5.3 vCPU-hours."]}}